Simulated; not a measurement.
{"formula": "La2Ir2In", "space_group": "Immm", "property": "orbital make-up of the electronic states", "method": {"name": "r²SCAN, with Löwdin's projections of the states", "program": "our DFT code", "known_error": "In our tests on 61 crystals, our DFT code and VASP agreed within 0.05 eV on a centre and 1 point on a share nine times in ten, but another choice of orbitals often changes a share by 10 to 60% of itself, and typically moves a centre by 0.1 eV, or by 0.3 for an early metal's d and 0.7 for a metal's p."}, "notes": ["Our DFT code projects the states on free atoms' orbitals, made orthogonal by Löwdin's method, and our own script averages over energy, so counts and shares are approximate.", "A shell's centre is the mean energy of the middle 80% of its filled states, over all its element's atoms, and its marks are the means around their 10% and 90% points. Its count includes its share of the bonds, so a formally empty shell has one too.", "Energies are from the Fermi level, and states are counted down to −12 eV, or −17 for La 5d, In 5s and In 5p. A shell may have gaps between its marks, so its centre is a mean and needn't be a level. Weight in a distant band can pull a mark far out, and the centre too.", "Densities of states are of both spins, and are converged to about 5%, except beside narrow peaks and in dips. Those at the Fermi level are averaged over about 0.1 eV, so beside a steep edge they take in its tail.", "The rest of the states lies in shells that aren't named, such as most elements' outer s, or in no orbital, as between the atoms. Most metals' empty p shells aren't projected on, so their neighbours' counts and shares take in part of that weight.", "The d shell of La is wide enough to take in part of the neighbours' states, so its weight in the filled states and at the Fermi level can be too high.", "The f shell of La is empty in the free atom, so its count is mixed in from other states, and its weight in the filled states and at the Fermi level depends much on the projection.", "These states are calculated without spin–orbit coupling, which would split In 5p and Ir 5d."], "caution": "The crystal's structure or ground state is in some doubt; see the notes after the results.", "structure": {"cell": {"a": 4.462, "b": 6.036, "c": 8.811}, "sites": [["La", "4i", 0, 0, 0.2972], ["Ir", "4g", 0, 0.277, 0], ["In", "2b", 0, 0.5, 0.5]], "relaxed_in": "r²SCAN", "starting_structure": "a calculated one from the Alexandria database"}, "values": {"filled_shells": {"La 5d": {"electrons_per_atom": 2.1, "centre_eV": -2.55, "lower_mark_eV": -5.3, "upper_mark_eV": -0.3}, "La 4f": {"electrons_per_atom": 0.2, "centre_eV": -1.94, "lower_mark_eV": -3.6, "upper_mark_eV": -0.3}, "Ir 5d": {"electrons_per_atom": 8.0, "centre_eV": -2.45, "lower_mark_eV": -3.7, "upper_mark_eV": -1.0}, "In 5s": {"electrons_per_atom": 1.2, "centre_eV": -6.18, "lower_mark_eV": -7.2, "upper_mark_eV": -2.2}, "In 5p": {"electrons_per_atom": 2.0, "centre_eV": -2.64, "lower_mark_eV": -4.8, "upper_mark_eV": -0.4}}, "states_at_the_fermi_level_per_eV_per_atom": 0.69, "mean_states_per_eV_per_atom_in_ranges_from_the_fermi_level": {"−1.5 to 0 eV": 0.69, "−0.3 to 0 eV": 0.75, "0 to 0.3 eV": 0.73, "0 to 1.5 eV": 0.78}, "shares_at_the_fermi_level_percent": {"La 5d": 34, "Ir 5d": 33, "In 5p": 17, "La 4f": 5, "In 5s": 2, "the rest": 9}, "states_at_the_fermi_level_per_eV_per_atom_of_its_element": {"La 5d": 0.59, "La 4f": 0.08, "Ir 5d": 0.57, "In 5s": 0.064, "In 5p": 0.59}}, "ground_state": {"method": "r²SCAN", "program": "our DFT code", "energy_above_hull_meV_per_atom": 42, "magnetic_order": "none"}, "notes_on_the_results": {"notes": ["Within 1.5 eV of the Fermi level the density of states, per eV and atom and averaged over about 0.1 eV, is highest (1.07) at +0.75 eV. It stays above half of that from −0.53 to +1.08 eV. Within 1.5 eV of the Fermi level it is lowest (0.44) at −0.65 eV.", "The remaining notes are on the crystal's structure and ground state.", "Another structure of this formula, one from Alexandria in space group C2/c, lies 41 meV per atom below the crystal."]}, "run_times": {"this_property": ["Our DFT code, r²SCAN single point with density of states (5 atoms, 10×10×10 k-mesh, 18×18×18 k-mesh for the density of states): 50 s on 16 vCPUs (Intel Xeon)."]}}